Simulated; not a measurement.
{"formula": "TlMnCl3", "space_group": "Pnma", "property": "phonon spectrum", "method": {"name": "harmonic phonons by finite displacements in r²SCAN+U+rVV10", "program": "The DFT code for the forces and phonopy 4.13 for the interpolation, with our own scripts for the force constants and sums", "known_error": "In our tests of r²SCAN on magnetic insulators, mostly with a U, the highest optical frequency at Γ, without any longitudinal shift, was typically 1% from the measured one and at worst 35% (17 crystals), and the entropy, which lacks the spins' part, up to 22% too low (4)."}, "notes": ["The force constants are from frozen waves at 8 distinct wavevectors, on a superlattice that is at least 7 Å across.", "The LO–TO splitting is from Born charges and ε∞ found by perturbation theory with PBEsol+U, on the crystal as relaxed in PBEsol+U, with a U of 3.9 eV on Mn, so the longitudinal modes and the highest frequency are less sure than the rest.", "The optical frequencies at Γ are without the shift of the longitudinal modes.", "On a superlattice under 10 Å across the displacements may be off by 5% or more, since it has few of the long waves on which they rest.", "The sums over the modes are given whether or not the crystal survives to each temperature, and leave out anharmonicity, thermal expansion and the spins' part.", "An instability between the calculated wavevectors could be missed, as could a weak one to a uniform strain.", "The Debye temperature is that of a Debye spectrum with the same mean frequency, and can lie far from the usual one, which rests on the sound waves.", "The dispersion's lines are in the reciprocal axes of the conventional cell, and run from Γ up to the wave that doubles the primitive cell. A point with * is interpolated, which is least sure for the lowest branches, and can make a real mode imaginary. At ζ = 0 the longitudinal modes have their shift for that direction. On a superlattice under 10 Å across, a low mode with * can be off by half or more, as one was in our test of HfVGe.", "Wavevectors q are in the reciprocal axes of the conventional cell.", "The vibrations are calculated without spin–orbit coupling, which can shift them with such heavy atoms.", "The remaining notes are on the crystal's structure and ground state.", "In our tests on five chlorides and bromides, the gap in r²SCAN with a U was up to 1.5 eV too narrow.", "With spin–orbit coupling a gap in r²SCAN+U+rVV10 is usually too narrow, so it needn't be nearer the real one than the gap without.", "r²SCAN+U+rVV10 can choose the wrong magnetic order, or give one to a crystal that really has none."], "caution": "The crystal's structure or ground state is in some doubt; see the notes after the results.", "structure": {"cell": {"a": 8.848, "b": 3.807, "c": 14.618}, "sites": [["Tl", "4c", 0.0643, 0.25, 0.1752], ["Mn", "4c", 0.3367, 0.25, 0.9439], ["Cl", "4c", 0.2196, 0.25, 0.7925], ["Cl", "4c", 0.3264, 0.25, 0.5022], ["Cl", "4c", 0.4758, 0.25, 0.1002]], "relaxed_in": "r²SCAN+U+rVV10 (U = 1.7 eV on Mn)", "starting_structure": "a calculated one from the Materials Project"}, "values": {"has_imaginary_modes": false, "highest_frequency_cm-1": 274, "optical_frequencies_at_gamma_cm-1": [27, 28, 34, 36, 36, 40, 43, 45, 45, 46, 51, 59, 61, 66, 69, 78, 79, 80, 80, 106, 108, 109, 110, 114, 115, 118, 118, 118, 119, 132, 132, 133, 138, 139, 143, 157, 159, 166, 176, 177, 179, 184, 189, 192, 192, 205, 214, 216, 220, 225, 228, 230, 234, 238, 256, 265, 271], "highest_longitudinal_frequency_at_gamma_cm-1": 273, "frequencies_at_zone_boundary_cm-1": {"q = (0, 0, 1/2)": [17, 17, 18, 18, 33, 33, 35, 35, 41, 41, 42, 42, 45, 45, 58, 58, 77, 77, 78, 78, 80, 80, 110, 110, 110, 110, 116, 116, 118, 118, 120, 120, 132, 132, 139, 139, 140, 140, 159, 159, 173, 173, 176, 176, 185, 185, 192, 192, 210, 210, 219, 219, 229, 229, 233, 233, 260, 260, 274, 274], "q = (1/2, 0, 0)": [22, 22, 30, 30, 32, 32, 32, 32, 37, 37, 49, 49, 52, 52, 63, 63, 73, 73, 74, 74, 78, 78, 102, 102, 114, 114, 114, 114, 114, 114, 123, 123, 134, 134, 135, 135, 148, 148, 155, 155, 179, 179, 183, 183, 187, 187, 188, 188, 208, 208, 224, 224, 232, 232, 244, 244, 248, 248, 265, 265], "q = (1/2, 0, 1/2)": [25, 25, 31, 31, 31, 31, 32, 32, 35, 35, 49, 49, 56, 56, 63, 63, 72, 72, 74, 74, 77, 77, 102, 102, 114, 114, 114, 114, 115, 115, 122, 122, 134, 134, 135, 135, 151, 151, 152, 152, 180, 180, 183, 183, 188, 188, 189, 189, 210, 210, 221, 221, 227, 227, 238, 238, 260, 260, 262, 262], "q = (0, 1/2, 0)": [32, 32, 33, 33, 35, 35, 38, 38, 39, 39, 58, 58, 84, 84, 85, 85, 94, 94, 98, 98, 109, 109, 113, 113, 117, 117, 133, 133, 137, 137, 139, 139, 141, 141, 143, 143, 153, 153, 153, 153, 166, 166, 177, 177, 194, 194, 195, 195, 219, 219, 221, 221, 227, 227, 230, 230, 246, 246, 247, 247], "q = (0, 1/2, 1/2)": [32, 32, 33, 33, 34, 34, 38, 38, 40, 40, 58, 58, 84, 84, 85, 85, 94, 94, 98, 98, 108, 108, 116, 116, 116, 116, 132, 132, 138, 138, 139, 139, 141, 141, 143, 143, 153, 153, 153, 153, 168, 168, 175, 175, 194, 194, 195, 195, 219, 219, 222, 222, 227, 227, 230, 230, 245, 245, 248, 248], "q = (1/2, 1/2, 0)": [33, 33, 33, 33, 38, 38, 38, 38, 50, 50, 50, 50, 85, 85, 85, 85, 95, 95, 95, 95, 111, 111, 111, 111, 127, 127, 127, 127, 135, 135, 135, 135, 144, 144, 144, 144, 153, 153, 153, 153, 170, 170, 170, 170, 197, 197, 197, 197, 220, 220, 220, 220, 231, 231, 231, 231, 244, 244, 244, 244], "q = (1/2, 1/2, 1/2)": [33, 33, 33, 33, 38, 38, 38, 38, 50, 50, 50, 50, 85, 85, 85, 85, 95, 95, 95, 95, 111, 111, 111, 111, 127, 127, 127, 127, 135, 135, 135, 135, 144, 144, 144, 144, 153, 153, 153, 153, 170, 170, 170, 170, 196, 196, 196, 196, 220, 220, 220, 220, 231, 231, 231, 231, 244, 244, 244, 244]}, "dispersion_cm-1": {"(ζ, 0, 0)": {"ζ = 0": [0, 0, 0, 27, 28, 34, 36, 36, 40, 44, 45, 45, 46, 59, 59, 61, 66, 70, 78, 79, 80, 80, 106, 109, 110, 114, 115, 118, 118, 118, 119, 122, 132, 132, 133, 138, 139, 156, 157, 159, 171, 176, 177, 179, 184, 189, 192, 192, 214, 216, 220, 225, 228, 230, 232, 238, 249, 256, 265, 271], "ζ = 1/4*": [14, 18, 22, 27, 30, 34, 34, 35, 38, 41, 43, 47, 47, 61, 61, 63, 67, 71, 77, 77, 77, 78, 107, 109, 111, 111, 111, 116, 117, 117, 122, 123, 133, 133, 137, 138, 138, 155, 156, 157, 174, 179, 179, 182, 183, 189, 190, 191, 207, 214, 223, 226, 227, 233, 238, 239, 249, 252, 264, 268], "ζ = 1/2": [22, 22, 30, 30, 32, 32, 32, 32, 37, 37, 49, 49, 52, 52, 63, 63, 73, 73, 74, 74, 78, 78, 102, 102, 114, 114, 114, 114, 114, 114, 123, 123, 134, 134, 135, 135, 148, 148, 155, 155, 179, 179, 183, 183, 187, 187, 188, 188, 208, 208, 224, 224, 232, 232, 244, 244, 248, 248, 265, 265]}, "(0, ζ, 0)": {"ζ = 0": [0, 0, 0, 27, 28, 34, 36, 36, 40, 43, 45, 45, 49, 51, 59, 61, 66, 69, 78, 79, 80, 80, 106, 108, 109, 114, 115, 118, 118, 118, 119, 126, 132, 133, 137, 138, 139, 143, 157, 159, 166, 176, 179, 184, 189, 192, 192, 205, 214, 216, 220, 225, 228, 230, 234, 237, 238, 256, 265, 271], "ζ = 1/4*": [30, 30, 31, 36, 37, 39, 40, 41, 45, 46, 48, 49, 65, 68, 73, 76, 79, 80, 89, 90, 108, 108, 112, 112, 117, 119, 120, 121, 126, 128, 129, 130, 138, 138, 145, 146, 150, 153, 162, 164, 169, 173, 176, 176, 188, 189, 198, 199, 215, 218, 218, 220, 222, 226, 229, 238, 238, 249, 250, 256], "ζ = 1/2": [32, 32, 33, 33, 35, 35, 38, 38, 39, 39, 58, 58, 84, 84, 85, 85, 94, 94, 98, 98, 109, 109, 113, 113, 117, 117, 133, 133, 137, 137, 139, 139, 141, 141, 143, 143, 153, 153, 153, 153, 166, 166, 177, 177, 194, 194, 195, 195, 219, 219, 221, 221, 227, 227, 230, 230, 246, 246, 247, 247]}, "(0, 0, ζ)": {"ζ = 0": [0, 0, 0, 27, 28, 34, 36, 37, 40, 43, 45, 45, 46, 51, 59, 62, 69, 78, 79, 80, 80, 80, 106, 108, 109, 110, 115, 118, 118, 118, 119, 126, 132, 132, 133, 138, 139, 143, 158, 159, 166, 176, 177, 179, 185, 189, 192, 192, 205, 215, 216, 220, 228, 230, 232, 234, 256, 265, 271, 273], "ζ = 1/4*": [9, 10, 17, 24, 25, 34, 36, 39, 41, 42, 43, 45, 46, 48, 56, 60, 73, 78, 78, 80, 80, 80, 107, 109, 110, 110, 115, 117, 118, 118, 119, 123, 132, 132, 136, 138, 139, 142, 158, 159, 168, 176, 177, 178, 184, 188, 192, 192, 207, 213, 217, 220, 228, 230, 233, 234, 257, 263, 273, 273], "ζ = 1/2": [17, 17, 18, 18, 33, 33, 35, 35, 41, 41, 42, 42, 45, 45, 58, 58, 77, 77, 78, 78, 80, 80, 110, 110, 110, 110, 116, 116, 118, 118, 120, 120, 132, 132, 139, 139, 140, 140, 159, 159, 173, 173, 176, 176, 185, 185, 192, 192, 210, 210, 219, 219, 229, 229, 233, 233, 260, 260, 274, 274]}}, "density_of_states": {"bin_width_cm-1": 20, "percent_of_modes": [0, 13, 8, 7, 7, 10, 12, 9, 8, 6, 6, 9, 5, 1]}, "mean_frequency_cm-1": 132, "mean_frequency_by_element_cm-1": {"Tl": 43, "Mn": 148, "Cl": 157}, "debye_temperature_of_the_mean_frequency_K": 254, "widest_gap_cm-1": 0, "zero_point_energy_meV_per_atom": 24.6, "vibrational_free_energy_meV_per_atom": {"50 K": 23, "100 K": 17, "200 K": -10, "298 K": -47, "600 K": -206, "1000 K": -476}, "vibrational_entropy_J_per_K_mol_atoms": {"50 K": 7.5, "100 K": 17.5, "200 K": 31.9, "298 K": 41.2, "600 K": 58.3, "1000 K": 71.0}, "isochoric_heat_capacity_J_per_K_mol_atoms": {"50 K": 10.5, "100 K": 18.1, "200 K": 22.8, "298 K": 23.9, "600 K": 24.7, "1000 K": 24.8}, "isochoric_specific_heat_at_298_K_J_per_g_K": 0.327, "mean_on_site_force_constant_N_per_m": {"Tl": 28, "Mn": 86, "Cl": 57}, "rms_displacement_along_one_axis_at_298_K_Å": {"Tl": 0.164, "Mn": 0.129, "Cl": 0.134}, "rms_displacement_along_one_axis_at_0_K_Å": {"Tl": 0.046, "Mn": 0.053, "Cl": 0.06}, "rms_displacement_by_axis_at_298_K_Å": {"Tl": {"a": 0.179, "b": 0.15, "c": 0.161}, "Mn": {"a": 0.139, "b": 0.113, "c": 0.134}, "Cl": {"a": 0.14, "b": 0.127, "c": 0.134}}}, "ground_state": {"method": "r²SCAN+U+rVV10", "program": "dft", "energy_above_hull_meV_per_atom": 0, "magnetic_order": "antiferromagnetic", "kind_of_order_is_decided_in_this_method": false}, "notes_on_the_results": {"notes": ["The zone's boundary is listed only where a wave doubles the cell. The softest mode there has 65% of its kinetic energy on Tl, 23% on Cl and 12% on Mn, and moves the atoms mostly along a. Tl moves furthest.", "The spectrum has no gap wider than 6 cm⁻¹.", "The forces are those of its calculated antiferromagnetic order at 0 K.", "The remaining notes are on the crystal's structure and ground state.", "The magnetic order is undecided, since the lowest states are too close to rank with confidence.", "The gap depends on the order: in r²SCAN+U+rVV10 and on the same k-points, another state, with a net moment of 5.0 μB per formula unit, has a gap that is 0.15 eV narrower."]}, "run_times": {"this_property": ["r²SCAN+U+rVV10 single point, 83 runs (spin-polarised): from 17 s (20 atoms, 48 k-points) to 66 s (40 atoms, 24 k-points) on 16 vCPUs, summing to 61 min.", "PBEsol+U single point (20 atoms, 20 k-points, spin-polarised): 17 s on 4 vCPUs (AMD EPYC).", "PBEsol+U relaxation, 2 runs (20 atoms, spin-polarised): 10 s (84 k-points, 2 steps) and 13 s (20 k-points, 6 steps) on 16 vCPUs (AMD EPYC).", "PBEsol+U single point with band energies, 4 runs (20 atoms, 84 k-points, spin-polarised): from 21 s (bands at 27 k-points) to 37 s (bands at 120 k-points) on 16 vCPUs (AMD EPYC), summing to 1.8 min.", "PBEsol+U DFPT permittivity and Born charges with their ground state (20 atoms, 20 k-points, further k-points of its own for the field's response, spin-polarised): 65 s on 16 vCPUs (AMD EPYC).", "phonopy, phonon spectrum and thermal properties from given force constants (20 atoms): 4 s on 4 vCPUs (AMD EPYC).", "phonopy, phonon density of states from given force constants (20 atoms): 2 s on 4 vCPUs (AMD EPYC).", "phonopy, phonon dispersion from given force constants (20 atoms): 2 s on 4 vCPUs (AMD EPYC).", "Together these used 17 vCPU-hours."]}}